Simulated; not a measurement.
{"formula": "TiTaAlC", "space_group": "P-3m1", "property": "plasma frequency and Fermi velocity", "method": {"name": "r²SCAN", "program": "The DFT code and BoltzTraP2 26.3.1", "known_error": "In our tests on 28 metals, its plasma frequencies missed the measured ones by 13% in the median and were mostly too high, most of all in the magnets Fe and FeSn, at 1.7 and 2.6 times the measured."}, "notes": ["BoltzTraP2 interpolated the bands from 181 irreducible k-points. The sums over the Fermi surface are at 300 K, without spin–orbit coupling. The plasma frequency is Drude's, unscreened. All electrons are taken to have one mean free path λ, which isn't calculated. Correlations that make electrons heavier are left out."], "values": {"plasma_frequency_eV": 3.36, "rms_fermi_velocity_1e5_m_per_s": 5.02, "resistivity_times_mean_free_path_1e-16_ohm_m2": 23.4, "lowest_plasma_frequency_eV": 1.38, "highest_plasma_frequency_eV": 4.0, "resistivity_times_mean_free_path_along_best_axis_1e-16_ohm_m2": 16.8, "resistivity_times_mean_free_path_along_worst_axis_1e-16_ohm_m2": 106}, "structure": {"cell": {"a": 3.065, "c": 13.834}, "sites": [["Ti", "2d", "1/3", "2/3", 0.0828], ["Ta", "2d", "1/3", "2/3", 0.4088], ["Al", "2d", "1/3", "2/3", 0.7538], ["C", "1a", 0, 0, 0], ["C", "1b", 0, 0, 0.5]], "relaxed_in": "r²SCAN", "starting_structure": "a calculated one from the Materials Project"}, "ground_state": {"method": "r²SCAN", "program": "dft", "energy_above_hull_meV_per_atom": 30, "magnetic_order": "none"}, "notes_on_the_results": {"notes": ["The plasma frequency is 4.00 eV in the ab plane and 1.38 along c, with a root mean square of 3.36. On their own k-mesh, these sums have 0.24 states per eV and atom at the Fermi level.", "The resistivity times λ is 16.8 × 10⁻¹⁶ Ω m² in the ab plane and 106 along c, with a harmonic mean of 23.4.", "The remaining notes are on the crystal's structure and ground state.", "The crystal lies 30 meV per atom above another structure of this formula, one from OQMD in space group P6_3mc."]}, "run_times": {"this_property": ["r²SCAN single point with band energies, 2 runs (8 atoms, 441 k-points): 15 s (bands at 100 k-points) and 24 s (bands at 181 k-points) on 4 vCPUs (Intel Xeon).", "r²SCAN single point with band energies (8 atoms, 441 k-points, bands at 320 k-points): 14 s on 16 vCPUs (Intel Xeon).", "BoltzTraP2, band interpolation and Boltzmann transport, 2 runs (8 atoms, 5 bands): 4 s (100 irreducible k-points) and 5 s (181 irreducible k-points) on 4 vCPUs (AMD EPYC).", "Together these used 6.9 vCPU-minutes."]}}